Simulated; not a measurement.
{"fragment": "Si2", "formula": "Si2", "face": "RuAl(100)", "about": "Part of a survey of atoms and small clusters of C, B, Si and P, some with N or O, which a precursor or co-reactant might leave in the thermal atomic layer deposition of RuAl on itself. The slab was cut from the crystal at rev-vdW-DF2's lattice (a = 2.993 Å), and is 8.8 Å thick, with its lowest 57% of atoms held and Al outermost. In rev-vdW-DF2 it had the lowest surface energy of 8 endings of 5 low-index faces that aren't polar, each in its smallest cell, at chemical potentials midway between those of the film's equilibria with its two neighbouring solids. In rev-vdW-DF2's tests of this slab with Cl, CO and an adatom, a finer k-mesh than the energies' moved an energy of adsorption by up to 0.02 eV (0.9%), a wider cell (where the site was the same) by 0.02 eV (0.9%), and more held layers by 0.02 eV (1.2%), where the percentages are of those energies' mean size.", "method": "Plane-wave PAW DFT. rev-vdW-DF2 made the structures and vibrations, from starts that learned potentials proposed, and r²SCAN+rVV10, optB88-vdW and RPBE are single points on those structures. optB88-vdW is close kin to rev-vdW-DF2, so their agreement shows little, and RPBE has no dispersion, so it binds large fragments too weakly. A star marks what is adsorbed. Each fragment is alone in its cell on a clean face, where a film that grows is crowded and rough. Energies are electronic, with no zero-point energy unless they say so. The slab is Al48Ru36, with its lowest 48 atoms held, in a cell of 1.07 nm² by 22.5 Å, with a dipole correction. Its k-mesh is 2×2 shifted for structures and 3×3 for energies, which are extrapolated from a Gaussian smearing of 0.2 eV. Each energy had a search for lower electronic states. rev-vdW-DF2's also tested for a magnet, and the other methods have spin only where it found one. Free molecules and solids were relaxed in rev-vdW-DF2 too, in cells and meshes of their own, and each method has one cutoff for them and the slab. Atoms count as bonded within 1.22 times the sum of their covalent radii plus 0.1 Å, and hollows of different stacking aren't told apart. Wavenumbers are with the slab held still, so by the reduced mass the stretch of a bond to one of its atoms is too low, by up to about half where that atom is much the lighter.", "search": "The learned potential PET-MAD relaxed 40 starts, which were made by docking it at random sites. It then tried 16 changes to the lowest. Another learned potential relaxed 48 more starts. DFT relaxed 2 of the proposed structures.", "known_errors": ["Against 9 binding energies of H, O and small molecules on Ru, Rh and Ir, derived from measurements, the mean absolute error was 0.33 eV (29% of the mean size) in rev-vdW-DF2, 0.49 (43%) in r²SCAN+rVV10, 0.33 (29%) in optB88-vdW and 0.29 (25%) in RPBE. In rev-vdW-DF2, all of them were too strong. RPBE's error is mostly that of NH₃ and two alkanes, which it binds too weakly or not at all. In rev-vdW-DF2, 7 differences between them of over 0.2 eV (0.61 on average) were 25% off, and 100% had the right sign. So rev-vdW-DF2 missed our pass mark (0.2 eV and 25%, with differences under 50% off and 85% right in sign). Trends between faces are barely tested. No measured case had a halogen, a precursor or a large ligand, or was on Mo or a compound.", "No measured case had B, Si, P, a bare cluster or a C–C scission, and the error in an energy of formation grows with each atom.", "A random 75 early fragments were searched again, about three times as hard and from another seed. In rev-vdW-DF2 that found a state over 0.1 eV lower (3% of a mean formation energy) in 6 of them, by at most 0.8 eV. The larger ones among them had had about 50 to 65 starts on PET-MAD, where later ones have 112."], "formation_energy_eV": {"reaction": "2 SiH4(g) → Si2* + 4 H2(g)", "rev-vdW-DF2": -0.05, "r²SCAN+rVV10": 0.15, "optB88-vdW": 0.18, "RPBE": 0.17, "range": "0.23 eV, 167% of their mean size (0.23 eV without RPBE)", "signs": "differ"}, "formation_energy_per_atom_eV": {"rev-vdW-DF2": -0.03, "r²SCAN+rVV10": 0.07, "optB88-vdW": 0.09, "RPBE": 0.08}, "in_rev-vdW-DF2": {"bonded": "Si to 4 Al and 1 Ru (×2)", "bonds_to_the_slab_Å": {"Si1–Al(s)": [2.56, 2.56, 2.72, 2.72], "Si1–Ru(s)": [2.9], "Si2–Al(s)": [2.56, 2.56, 2.72, 2.72], "Si2–Ru(s)": [2.9]}, "own_bonds_Å": {"Si1–Si2": 2.56}, "bader_charge_e": -1.96, "bader_charges_e": {"Si1": -0.98, "Si2": -0.98}, "work_function_eV": {"clean": 3.36, "with_it": 4.18}, "d_band_centre_of_the_bonded_atoms_when_clean_eV": -1.24, "largest_move_of_a_slab_atom_Å": 0.11, "wavenumbers_cm-1": "133 187 190 213 230 269", "structure_Å": "Si1 0.00 0.00 1.61; Si2 -1.42 -2.13 1.61; Ru(s) 0.10 0.15 -1.28; Al(s) -2.03 -0.19 0.06; Al(s) -0.32 2.22 0.07; Al(s) 2.17 0.56 0.07; Al(s) 0.61 -1.94 0.06; Ru(s) -1.52 -2.28 -1.28; Al(s) -3.59 -2.68 0.07; Al(s) -1.10 -4.35 0.07"}, "run_times": ["a search for a fragment's poses with the learned potential PET-MAD (86 atoms): 91 s on 16 vCPUs (Intel Xeon).", "relaxations with a learned potential, and not DFT (86 atoms): 8 s on one shared H100.", "rev-vdW-DF2 relaxation of a slab, 3 runs (84 to 86 atoms): 28 to 76 s each on 16 vCPUs (AMD EPYC).", "rev-vdW-DF2 single point on a slab, with a search for lower electronic states, 3 runs (84 to 86 atoms): 15 to 292 s each on 16 vCPUs (AMD EPYC, Intel Xeon).", "r²SCAN+rVV10 single point on a slab, with a search for lower electronic states, 2 runs (84 to 86 atoms): 132 to 338 s each on 16 vCPUs (AMD EPYC, Intel Xeon).", "optB88-vdW single point on a slab, with a search for lower electronic states, 2 runs (84 to 86 atoms): 25 to 51 s each on 16 vCPUs (AMD EPYC, Intel Xeon).", "RPBE single point on a slab, with a search for lower electronic states, 2 runs (84 to 86 atoms): 26 to 30 s each on 16 vCPUs (AMD EPYC).", "rev-vdW-DF2 force constants of an adsorbate by finite differences in the DFT code (86 atoms): 150 s on 16 vCPUs (Intel Xeon)."]}